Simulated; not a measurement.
{"formula": "KGdZnSe3", "space_group": "Cmcm", "property": "electric field gradients and quadrupole couplings", "method": {"name": "r²SCAN+rVV10", "program": "dft", "known_error": "In our tests on 74 crystals, none a known magnet or with a U, 83 quadrupole couplings lay typically 10% from the measured ones, but small ones can be far off, and in four salts with nearly degenerate d orbitals Fe's Mössbauer splittings were mostly 1.6 to 3 times too large."}, "notes": ["The gradients are for atoms at rest. Vzz is the tensor's principal value of largest size. A coupling is the size of eQVzz/h, for the isotope's tabulated quadrupole moment Q (Stone, IAEA, INDC(NDS)-0833, 2021). A site's number counts its element's sites in the structure's order.", "Spin–orbit coupling is left out, which can move the gradients at and beside Gd. In our tests it moved some heavy elements' by next to nothing, and Bi's in Bi₂Se₃ by over half.", "The gradient at Gd is less sure than the known error says: in our tests on three metals, Gd's was 0.4 to 1.6 times the measured one.", "The gradients are those of the magnetic state, whose order, uneven filling of the orbitals or slight distortion can give a site a gradient or an asymmetry that the structure's symmetry forbids. Where it makes a site's atoms differ, the largest is given. An NQR line leaves out the hyperfine field of that order, which would split it.", "The remaining notes are on the crystal's structure and ground state.", "The gap in r²SCAN+rVV10 is typically 20 to 30% too narrow, by our tests.", "r²SCAN+rVV10 can choose the wrong magnetic order, or give one to a crystal that really has none."], "values": {"sites": {"K": {"Vzz_1e21_V_per_m2": -0.134, "asymmetry": 0.6, "isotope": "39K", "quadrupole_coupling_size_MHz": 0.195, "highest_NQR_line_MHz": 0.103}, "Gd": {"Vzz_1e21_V_per_m2": 7.63, "asymmetry": 0.17, "isotope": "155Gd", "quadrupole_coupling_size_MHz": 234, "highest_NQR_line_MHz": 118}, "Zn": {"Vzz_1e21_V_per_m2": -3.81, "asymmetry": 0.32, "Vzz_axis": "along c", "isotope": "67Zn", "quadrupole_coupling_size_MHz": 11.3, "highest_NQR_line_MHz": 3.31}, "Se1": {"Vzz_1e21_V_per_m2": 11.9, "asymmetry": 0.71}, "Se2": {"Vzz_1e21_V_per_m2": 16.6, "asymmetry": 0.05}}}, "structure": {"cell": {"a": 4.128, "b": 14.38, "c": 10.968}, "sites": [["K", "4c", 0, 0.2537, 0.25], ["Gd", "4a", 0, 0, 0], ["Zn", "4c", 0, 0.5381, 0.25], ["Se", "4c", 0, 0.9339, 0.25], ["Se", "8f", 0, 0.3694, 0.5655]], "relaxed_in": "r²SCAN+rVV10", "starting_structure": "a calculated one from the Alexandria database"}, "ground_state": {"method": "r²SCAN+rVV10", "program": "dft", "energy_above_hull_meV_per_atom": 19, "magnetic_order": "antiferromagnetic"}, "run_times": {"this_property": ["r²SCAN+rVV10 single point with electric field gradients (24 atoms, 72 k-points, spin-polarised): 1.7 min on 16 vCPUs (Intel Xeon)."]}}